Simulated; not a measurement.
{"formula": "LaRhPdSbAs", "space_group": "P4/nmm", "property": "electric field gradients and quadrupole couplings", "method": {"name": "r²SCAN", "program": "dft", "known_error": "In our tests on 74 crystals, 83 quadrupole couplings of various elements lay typically 10% from the measured ones, and within 25% four times in five, though small ones can be far off."}, "notes": ["The gradients are for atoms at rest. Vzz is the tensor's principal value of largest size. A coupling is the size of eQVzz/h, for the isotope's tabulated quadrupole moment Q (Stone, IAEA, INDC(NDS)-0833, 2021).", "Spin–orbit coupling is left out, which can move the gradients at and beside Sb. In our tests it moved some heavy elements' by next to nothing, and Bi's in Bi₂Se₃ by over half."], "caution": "Some of these results are doubtful; see the notes after them.", "values": {"sites": {"La": {"Vzz_1e21_V_per_m2": 3.46, "asymmetry": 0.0, "isotope": "139La", "quadrupole_coupling_size_MHz": 17.2, "highest_NQR_line_MHz": 3.69}, "Rh": {"Vzz_1e21_V_per_m2": -3.76, "asymmetry": 0.0}, "Pd": {"Vzz_1e21_V_per_m2": null}, "Sb": {"Vzz_1e21_V_per_m2": -16.4, "asymmetry": 0.0, "isotope": "121Sb", "quadrupole_coupling_size_MHz": 215, "highest_NQR_line_MHz": 64.5}, "As": {"Vzz_1e21_V_per_m2": 0.38, "asymmetry": 0.0, "Vzz_axis": "along c (towards a neighbouring Rh)", "isotope": "75As", "quadrupole_coupling_size_MHz": 2.85, "highest_NQR_line_MHz": 1.43}}}, "structure": {"origin_choice": 2, "cell": {"a": 4.492, "c": 10.263}, "sites": [["La", "2c", 0.25, 0.25, 0.2305], ["Rh", "2c", 0.25, 0.25, 0.631], ["Pd", "2a", 0.75, 0.25, 0], ["Sb", "2b", 0.75, 0.25, 0.5], ["As", "2c", 0.25, 0.25, 0.8675]], "relaxed_in": "r²SCAN", "starting_structure": "a calculated one from the Open Quantum Materials Database"}, "ground_state": {"method": "r²SCAN", "program": "dft", "energy_above_hull_meV_per_atom": 60, "magnetic_order": "none"}, "notes_on_the_results": {"notes": ["In 10²¹ V/m², Vzz comes out as +0.15 (asymmetry 0.00) at Pd. That isn't given as a value, since it's what is left of large parts that cancel, on which our codes have disagreed.", "At As, a coarser mesh of k-points changes the gradient by 11%.", "By Löwdin's projections, As's p orbital along the axis of Vzz holds 1.20 electrons, and the two across it 1.26 each on average. These counts move charge from anions to cations, so they compare only between sites with like neighbours, and to about 0.03 electron. In our tests an imbalance of under 0.2 electron followed the gradient poorly.", "At La, Rh and Sb, a coarser mesh of k-points may change the gradient by up to a quarter, or by 0.04 × 10²¹ V/m² where it is small."]}, "run_times": {"this_property": ["r²SCAN single point with electric field gradients, 2 runs (10 atoms): 16 s (968 k-points) and 31 s (1,960 k-points) on 16 vCPUs (Intel Xeon).", "r²SCAN single point (10 atoms, 432 k-points): 61 s on 4 vCPUs (Intel Xeon).", "Together these used 17 vCPU-minutes."]}}